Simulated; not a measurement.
{"formula": "WTe2", "space_group": "P6_3/mmc", "property": "point defect", "of": {"defect": "Tm on W's site"}, "method": {"name": "r²SCAN+rVV10 supercell at one k-point, searched from several starting structures in PBEsol, corrected for its size, and set against HSE06's band edges, with the 4f electrons of Tm held in the core, as many as Tm³⁺ has", "program": "VASP 6.6.1, with our DFT code for the band edges and the permittivity, and pydefect 0.10.1 for the correction", "known_error": "This sort of defect wasn't checked systematically, but donors' levels deeper than 0.1 eV were 0.4 eV from measured ones on average, and anion vacancies' 0.6 eV; any level at which the 4f shell of Tm gains or loses an electron is missing, and so is any charge that needs one; formation energies were 0.5 eV off for Schottky and Frenkel pairs, nearly all in halides, and a like calculation of neutral oxygen vacancies was 0.8 eV off."}, "notes": ["Charges from +1 to −1 were calculated, in a supercell of 54 atoms whose images lie 10.6 Å apart. There, at one mean-value k-point, away from Γ, VASP relaxed nine defect structures with PBEsol, and then, with r²SCAN+rVV10, the best at each charge that the defect held. A relaxation stops, often at its first step in the second functional, once it is predicted to gain under 4 meV more in the first or 8 meV in the second, and that gain is counted. One that runs out of steps may have up to 50 meV left. The size correction (after Kumagai and Oba) uses a static permittivity of 8.3 to 18.5 by axis.", "The competing phases have Tm only as trivalent, so a real phase with another valence could raise the defect's least cost.", "The 4f electrons of Tm are held in the core, so any band edge, level or trapping that they would bring is left out.", "The remaining notes are on the crystal's structure and ground state.", "A real form can lie above another if it is made at high pressure or temperature. DFT can also misrank two forms, as r²SCAN puts rutile above anatase, and hcp Co above bcc.", "Without spin–orbit coupling, a narrow gap in r²SCAN+rVV10 of a compound of Sb, Te, Hg or Tl can be too wide as well as too narrow.", "With spin–orbit coupling a gap in r²SCAN+rVV10 is usually too narrow, so it needn't be nearer the real one than the gap without."], "caution": "Some of these results are doubtful; see the notes after them.", "structure": {"cell": {"a": 3.539, "c": 14.212}, "sites": [["W", "2c", "1/3", "2/3", 0.25], ["Te", "4f", "1/3", "2/3", 0.6234]], "relaxed_in": "r²SCAN+rVV10", "starting_structure": "a calculated one from the Materials Project"}, "values": {"host_band_gap_eV": 1.24, "stable_charges": [1, 0, -1], "further_charges_may_be_stable": true, "transition_levels": [{"charges": "+1/0", "above_valence_band_eV": 0.11, "below_conduction_band_eV": 1.13}, {"charges": "0/-1", "above_valence_band_eV": 0.42, "below_conduction_band_eV": 0.82}], "formation_energy_with_fermi_level_at_valence_band_top_eV": {"+1": 2.52, "0": 2.63, "-1": 3.05}, "formation_energy_with_fermi_level_in_mid_gap_eV": null, "growth_for_these_energies": {"favours_the_defect": "most", "chemical_potentials_from_elements_at_0_K_eV": {"Tm": -4.09, "W": -0.25}, "in_equilibrium_with": ["elemental Te", "solid Tm₂Te₃ from the Materials Project"]}, "unpaired_electrons_outside_4f_shells": {"+1": 0, "0": 1, "-1": 2}, "capture_of_a_carrier": {"charge_before": 0, "captures": "electron", "zero_phonon_line_eV": 0.82, "relaxation_energy_eV": 0.1, "mean_phonon_energy_meV": 14, "huang_rhys_factor": 7.4, "classical_barrier_to_nonradiative_capture_eV": 1.28, "emission_peak_if_radiative_eV": 0.72, "emission_width_at_300_K_eV": 0.17}}, "ground_state": {"method": "r²SCAN+rVV10", "program": "our DFT code", "energy_above_hull_meV_per_atom": 30, "magnetic_order": "none"}, "notes_on_the_results": {"notes": ["Aligned by the mean electrostatic potential, HSE06's valence-band top lies 0.16 eV below r²SCAN+rVV10's, and its conduction-band bottom 0.11 eV above r²SCAN+rVV10's, whose gap is 0.97 eV with the supercell's settings. These values leave out spin–orbit coupling, which narrows the ground state's gap by 0.19 eV. Unless it is said below, a deep level stays put while those edges move, so its depth changes by that edge's shift.", "At a charge of −1, with two unpaired electrons and 77% of the atoms' spin on six W, it has 6 Te at 2.88 Å, where W had 6 Te at 2.72 Å. At a charge of 0, with one unpaired electron and 67% of the atoms' spin on three W, it has 6 Te at 2.88 Å, where W had 6 Te at 2.72 Å. At a charge of +1, it has 6 Te at 2.89 Å, where W had 6 Te at 2.72 Å.", "At a charge of 0 the defect can capture an electron from the conduction-band bottom, which frees 0.82 eV. The atoms then move, by 2.4 amu^½ Å in mass-weighted distance, and give 0.10 eV to phonons, so the emission peaks at 0.72 eV. By the forces that set off that motion, the phonons' mean energy is 14 meV, and so the Huang–Rhys factor is 7.4. That makes the band 0.09 eV wide at half its height in the cold, and 0.17 eV at 300 K. The two states' parabolas cross 1.3 eV up, which is the classical barrier to capture without light. Any error in HSE06's gap passes into these energies. Stiff modes rule the phonons' mean energy, so the Huang–Rhys factor is a lower bound. This isn't the light of a transition within Tm's own d or f shells, which wasn't calculated. In our tests in GaN, this method's emission peaks were 0.15 to 0.9 eV too low.", "These numbers aren't settled, and are only for information. In mid-gap the formation energy came out at 2.43 eV.", "The level (+1/0) lies inside r²SCAN's own valence band, and would leave the gap if it moved with that edge to HSE06's. The level (+1/0) lies so near the valence-band top that the charge +1 may not be stable. No charge more negative than −1 was calculated, though it may reach one, so a level may be missing, and the formation energy too high. This Tm has three valence electrons fewer than the W that it replaces, so the defect could take electrons as far as a charge of −3, and may well have further acceptor levels. Each charge's spin was chosen at a k-point that splits degenerate levels, and in PBEsol unless another came close there, so a higher one may be the true one. This Tm has no valence electron left to give once the defect's charge is −1, so at +1 the further holes are on the host's atoms. Only the nearest neighbours are listed, so longer bonds may be left out.", "The remaining notes are on the crystal's structure and ground state.", "The crystal lies 30 meV per atom above another structure of this formula, one from the Materials Project in space group Pmn2_1."]}, "run_times": {"this_property": ["Our DFT code, r²SCAN single point, 2 runs (6 atoms): 4 s (98 k-points) and 4 s (363 k-points) on 4 vCPUs (AMD EPYC 9R45).", "Our DFT code, r²SCAN single point with band energies, 4 runs (6 atoms): from 4 s (98 k-points, bands at 24 k-points) to 9 s (128 k-points, bands at 4 k-points) on 4 vCPUs, summing to 25 s.", "Our DFT code, HSE06 single point with band energies (6 atoms, 128 k-points, bands at 2 k-points): 77 s on 16 vCPUs (Intel Xeon).", "Our DFT code, r²SCAN DFPT Γ-point phonons, permittivity and Born charges with their ground state (6 atoms, 243 k-points, further k-points of its own for the field's response): 71 s on 4 vCPUs (AMD EPYC 9R45).", "pydefect, finite-size charge corrections, 11 runs: 2 to 4 s each on 4 vCPUs (Intel Xeon), summing to 30 s.", "Its runs, timed or not, include those on the perfect crystal, and any on an element, but not those behind its hull of competing phases."]}}